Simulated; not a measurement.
{"formula": "Sr2CrSbO6", "space_group": "Fm-3m", "property": "altermagnetism and spin splitting", "method": {"name": "r²SCAN+U (U = 1 eV on Cr)", "program": "dft", "known_error": "Its classing of a given order agreed with a second analysis for all 137 antiferromagnets in our tests, so it is as sure as the calculated order and structure."}, "notes": ["These values belong to the calculated collinear order, which may well not be the real one, and another order would have others.", "The values leave out spin–orbit coupling.", "The remaining notes are on the crystal's structure and ground state.", "In our tests on oxides, the gap in r²SCAN with a U missed measured ones by 0.5 eV on average, and was about as often too wide as too narrow.", "r²SCAN+U can choose the wrong magnetic order, or give one to a crystal that really has none."], "caution": "The crystal's structure or ground state is in some doubt; see the notes after the results.", "structure": {"cell": {"a": 7.888}, "sites": [["Sr", "8c", 0.25, 0.25, 0.25], ["Cr", "4a", 0, 0, 0], ["Sb", "4b", 0.5, 0.5, 0.5], ["O", "24e", 0.2512, 0, 0]], "relaxed_in": "r²SCAN+U (U = 1 eV on Cr)", "starting_structure": "a calculated one from the Materials Project"}, "values": {"is_altermagnet": false, "largest_spin_moment_within_a_sphere_μB": 2.41}, "measured": ["Measured on Sr2CrSbO6 (P-1): ordered moment 2.368 μB (for Cr, 2 K, neutron powder diffraction)."], "ground_state": {"method": "r²SCAN+U", "program": "dft", "energy_above_hull_meV_per_atom": 8, "magnetic_order": "antiferromagnetic"}, "notes_on_the_results": {"notes": ["In the calculated order, spins are opposed in 2/3 of the Cr–Cr pairs at 5.58 Å and in none at 7.89 Å. The real crystal's pattern can be another.", "It isn't an altermagnet, since a translation takes one spin's atoms to the other's, which makes the two spins' bands the same at every k-point. None of the orders that were searched is one.", "The remaining notes are on the crystal's structure and ground state.", "The crystal lies 8 meV per atom above another structure of this formula, one from the Materials Project in space group C2/m.", "In rougher runs, whose k-points may differ, another magnetic order lies only 1.3 meV per Cr above the one that is given, and has a gap in r²SCAN+U that is about 0.3 eV wider."]}}